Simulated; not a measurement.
{"formula": "Sr2P2S6", "space_group": "P2_1/c", "property": "shifts of the vibrations at Γ with pressure", "method": {"name": "harmonic modes at Γ, from force constants by perturbation theory in r²SCAN, in cells with 2% less and more volume, with the shape and atoms relaxed", "program": "The DFT code, with our own scripts for the modes and their slopes", "known_error": "In our tests on 14 insulators without moments, half of 62 measured slopes, all under 10 cm⁻¹ per GPa, were met within 0.4, and nine in ten within 1.1."}, "notes": ["A Grüneisen parameter is −d ln ν/d ln V, and a slope is that times the frequency over the bulk modulus, both at zero pressure and 0 K.", "In our tests, two codes' Grüneisen parameters differed by up to 0.15 for lines above 170 cm⁻¹, and mostly by up to 0.4 for those from 90 to 150, and none under 90 was compared. For a line near 90 cm⁻¹ that pressure softens fast, they were −5.9 and −4.4.", "Polar modes are taken at their transverse frequencies.", "The cell's angles change too, so the axes' changes needn't add up to the volume's.", "The remaining notes are on the crystal's structure and ground state.", "The gap in r²SCAN is typically 20 to 30% too narrow, by our tests."], "values": {"highest_mode_slope_cm-1_per_GPa": 4.5, "highest_mode_gruneisen_parameter": 0.24, "least_gruneisen_parameter_of_modes_from_50_cm-1": 0.05, "modes": [{"frequency_cm-1": 70, "symmetry": "Bg", "allowed_in": "Raman", "gruneisen_parameter": 2.1, "slope_cm-1_per_GPa": 4.7, "kinetic_energy_and_motion": "Sr 64%, S 32%"}, {"frequency_cm-1": 71, "symmetry": "Ag", "allowed_in": "Raman", "gruneisen_parameter": 1.4, "slope_cm-1_per_GPa": 3.2, "kinetic_energy_and_motion": "Sr 69%, S 29%"}, {"frequency_cm-1": 77, "symmetry": "Au", "allowed_in": "infrared", "gruneisen_parameter": 1.6, "slope_cm-1_per_GPa": 3.8, "kinetic_energy_and_motion": "S 42%, Sr 41%, P 17%; shifts P₂S₆ groups"}, {"frequency_cm-1": 80, "symmetry": "Bu", "allowed_in": "infrared", "gruneisen_parameter": 1.4, "slope_cm-1_per_GPa": 3.6, "kinetic_energy_and_motion": "Sr 41%, S 41%, P 18%"}, {"frequency_cm-1": 81, "symmetry": "Ag", "allowed_in": "Raman", "gruneisen_parameter": 1.2, "slope_cm-1_per_GPa": 3.1, "kinetic_energy_and_motion": "Sr 76%, S 20%"}, {"frequency_cm-1": 85, "symmetry": "Au", "allowed_in": "infrared", "gruneisen_parameter": 1.7, "slope_cm-1_per_GPa": 4.5, "kinetic_energy_and_motion": "Sr 85%"}, {"frequency_cm-1": 89, "symmetry": "Ag", "allowed_in": "Raman", "gruneisen_parameter": 1.3, "slope_cm-1_per_GPa": 3.7, "kinetic_energy_and_motion": "Sr 94%"}, {"frequency_cm-1": 94, "symmetry": "Bg", "allowed_in": "Raman", "gruneisen_parameter": 1.7, "slope_cm-1_per_GPa": 5.1, "kinetic_energy_and_motion": "Sr 63%, S 33%"}, {"frequency_cm-1": 106, "symmetry": "Ag", "allowed_in": "Raman", "gruneisen_parameter": 1.7, "slope_cm-1_per_GPa": 5.6, "kinetic_energy_and_motion": "S 78%, Sr 17%; turns P₂S₆ groups"}, {"frequency_cm-1": 107, "symmetry": "Bg", "allowed_in": "Raman", "gruneisen_parameter": 1.1, "slope_cm-1_per_GPa": 3.8, "kinetic_energy_and_motion": "S 55%, Sr 42%; turns P₂S₆ groups"}, {"frequency_cm-1": 110, "symmetry": "Bu", "allowed_in": "infrared", "gruneisen_parameter": 1.2, "slope_cm-1_per_GPa": 4.1, "kinetic_energy_and_motion": "S 66%, Sr 18%, P 16%"}, {"frequency_cm-1": 113, "symmetry": "Au", "allowed_in": "infrared", "gruneisen_parameter": 1.7, "slope_cm-1_per_GPa": 6.2, "kinetic_energy_and_motion": "Sr 63%, S 31%"}, {"frequency_cm-1": 115, "symmetry": "Bu", "allowed_in": "infrared", "gruneisen_parameter": 1.4, "slope_cm-1_per_GPa": 5.2, "kinetic_energy_and_motion": "Sr 68%, S 27%"}, {"frequency_cm-1": 116, "symmetry": "Au", "allowed_in": "infrared", "gruneisen_parameter": 2.0, "slope_cm-1_per_GPa": 7.3, "kinetic_energy_and_motion": "S 63%, P 21%, Sr 16%; shifts P₂S₆ groups"}, {"frequency_cm-1": 118, "symmetry": "Bu", "allowed_in": "infrared", "gruneisen_parameter": 2.2, "slope_cm-1_per_GPa": 8.2, "kinetic_energy_and_motion": "Sr 54%, S 31%"}, {"frequency_cm-1": 123, "symmetry": "Bg", "allowed_in": "Raman", "gruneisen_parameter": 1.4, "slope_cm-1_per_GPa": 5.4, "kinetic_energy_and_motion": "Sr 90%"}, {"frequency_cm-1": 130, "symmetry": "Au", "allowed_in": "infrared", "gruneisen_parameter": 1.4, "slope_cm-1_per_GPa": 5.9, "kinetic_energy_and_motion": "S 51%, Sr 25%, P 23%; shifts P₂S₆ groups"}, {"frequency_cm-1": 135, "symmetry": "Ag", "allowed_in": "Raman", "gruneisen_parameter": 1.9, "slope_cm-1_per_GPa": 8.2, "kinetic_energy_and_motion": "S 84%; turns P₂S₆ groups"}, {"frequency_cm-1": 135, "symmetry": "Au", "allowed_in": "infrared", "gruneisen_parameter": 1.6, "slope_cm-1_per_GPa": 7.0, "kinetic_energy_and_motion": "S 77%, Sr 16%; bends P₂S₆ groups"}, {"frequency_cm-1": 140, "symmetry": "Bg", "allowed_in": "Raman", "gruneisen_parameter": 1.6, "slope_cm-1_per_GPa": 7.1, "kinetic_energy_and_motion": "S 63%, Sr 29%; turns P₂S₆ groups"}, {"frequency_cm-1": 143, "symmetry": "Bg", "allowed_in": "Raman", "gruneisen_parameter": 2.0, "slope_cm-1_per_GPa": 9.1, "kinetic_energy_and_motion": "S 96%; turns P₂S₆ groups"}, {"frequency_cm-1": 143, "symmetry": "Bu", "allowed_in": "infrared", "gruneisen_parameter": 1.9, "slope_cm-1_per_GPa": 8.8, "kinetic_energy_and_motion": "S 69%, Sr 25%; bends P₂S₆ groups"}, {"frequency_cm-1": 149, "symmetry": "Ag", "allowed_in": "Raman", "gruneisen_parameter": 1.9, "slope_cm-1_per_GPa": 9.1, "kinetic_energy_and_motion": "S 72%, Sr 22%; turns P₂S₆ groups"}, {"frequency_cm-1": 169, "symmetry": "Au", "allowed_in": "infrared", "gruneisen_parameter": 1.5, "slope_cm-1_per_GPa": 8.1, "kinetic_energy_and_motion": "S 89%; bends P₂S₆ groups"}, {"frequency_cm-1": 172, "symmetry": "Bu", "allowed_in": "infrared", "gruneisen_parameter": 1.35, "slope_cm-1_per_GPa": 7.3, "kinetic_energy_and_motion": "S 94%; bends P₂S₆ groups"}, {"frequency_cm-1": 178, "symmetry": "Au", "allowed_in": "infrared", "gruneisen_parameter": 0.94, "slope_cm-1_per_GPa": 5.3, "kinetic_energy_and_motion": "S 97%; bends P₂S₆ groups"}, {"frequency_cm-1": 183, "symmetry": "Bu", "allowed_in": "infrared", "gruneisen_parameter": 0.93, "slope_cm-1_per_GPa": 5.3, "kinetic_energy_and_motion": "S 97%; bends P₂S₆ groups"}, {"frequency_cm-1": 193, "symmetry": "Ag", "allowed_in": "Raman", "gruneisen_parameter": 0.81, "slope_cm-1_per_GPa": 5.0, "kinetic_energy_and_motion": "S 91%; bends P₂S₆ groups"}, {"frequency_cm-1": 196, "symmetry": "Bg", "allowed_in": "Raman", "gruneisen_parameter": 0.89, "slope_cm-1_per_GPa": 5.5, "kinetic_energy_and_motion": "S 90%; bends P₂S₆ groups"}, {"frequency_cm-1": 202, "symmetry": "Ag", "allowed_in": "Raman", "gruneisen_parameter": 0.79, "slope_cm-1_per_GPa": 5.0, "kinetic_energy_and_motion": "S 92%; bends P₂S₆ groups"}, {"frequency_cm-1": 207, "symmetry": "Bg", "allowed_in": "Raman", "gruneisen_parameter": 0.93, "slope_cm-1_per_GPa": 6.1, "kinetic_energy_and_motion": "S 93%; bends P₂S₆ groups"}, {"frequency_cm-1": 214, "symmetry": "Ag", "allowed_in": "Raman", "gruneisen_parameter": 0.92, "slope_cm-1_per_GPa": 6.2, "kinetic_energy_and_motion": "S 93%; bends P₂S₆ groups"}, {"frequency_cm-1": 216, "symmetry": "Bg", "allowed_in": "Raman", "gruneisen_parameter": 0.64, "slope_cm-1_per_GPa": 4.4, "kinetic_energy_and_motion": "S 93%; bends P₂S₆ groups"}, {"frequency_cm-1": 230, "symmetry": "Au", "allowed_in": "infrared", "gruneisen_parameter": 0.28, "slope_cm-1_per_GPa": 2.0, "kinetic_energy_and_motion": "S 89%; bends P₂S₆ groups"}, {"frequency_cm-1": 236, "symmetry": "Bu", "allowed_in": "infrared", "gruneisen_parameter": 0.41, "slope_cm-1_per_GPa": 3.0, "kinetic_energy_and_motion": "S 87%; bends P₂S₆ groups"}, {"frequency_cm-1": 253, "symmetry": "Bu", "allowed_in": "infrared", "gruneisen_parameter": 0.5, "slope_cm-1_per_GPa": 4.0, "kinetic_energy_and_motion": "S 88%; bends P₂S₆ groups"}, {"frequency_cm-1": 254, "symmetry": "Au", "allowed_in": "infrared", "gruneisen_parameter": 0.46, "slope_cm-1_per_GPa": 3.6, "kinetic_energy_and_motion": "S 92%; bends P₂S₆ groups"}, {"frequency_cm-1": 262, "symmetry": "Ag", "allowed_in": "Raman", "gruneisen_parameter": 0.24, "slope_cm-1_per_GPa": 2.0, "kinetic_energy_and_motion": "S 80%, P 19%; bends P₂S₆ groups"}, {"frequency_cm-1": 263, "symmetry": "Bg", "allowed_in": "Raman", "gruneisen_parameter": 0.25, "slope_cm-1_per_GPa": 2.0, "kinetic_energy_and_motion": "S 81%, P 19%; bends P₂S₆ groups"}, {"frequency_cm-1": 274, "symmetry": "Ag", "allowed_in": "Raman", "gruneisen_parameter": 0.38, "slope_cm-1_per_GPa": 3.2, "kinetic_energy_and_motion": "S 83%, P 16%; bends P₂S₆ groups"}, {"frequency_cm-1": 278, "symmetry": "Bg", "allowed_in": "Raman", "gruneisen_parameter": 0.42, "slope_cm-1_per_GPa": 3.6, "kinetic_energy_and_motion": "S 84%; bends P₂S₆ groups"}, {"frequency_cm-1": 288, "symmetry": "Bu", "allowed_in": "infrared", "gruneisen_parameter": 0.05, "slope_cm-1_per_GPa": 0.4, "kinetic_energy_and_motion": "S 55%, P 45%; bends P₂S₆ groups"}, {"frequency_cm-1": 293, "symmetry": "Au", "allowed_in": "infrared", "gruneisen_parameter": 0.11, "slope_cm-1_per_GPa": 1.0, "kinetic_energy_and_motion": "S 57%, P 42%; bends P₂S₆ groups"}, {"frequency_cm-1": 382, "symmetry": "Bg", "allowed_in": "Raman", "gruneisen_parameter": 0.3, "slope_cm-1_per_GPa": 3.6, "kinetic_energy_and_motion": "S 80%, P 20%; stretches P–P"}, {"frequency_cm-1": 384, "symmetry": "Ag", "allowed_in": "Raman", "gruneisen_parameter": 0.33, "slope_cm-1_per_GPa": 4.0, "kinetic_energy_and_motion": "S 80%, P 20%; stretches P–P"}, {"frequency_cm-1": 445, "symmetry": "Au", "allowed_in": "infrared", "gruneisen_parameter": 0.25, "slope_cm-1_per_GPa": 3.5, "kinetic_energy_and_motion": "S 77%, P 23%; stretches P–S symmetrically"}, {"frequency_cm-1": 446, "symmetry": "Bu", "allowed_in": "infrared", "gruneisen_parameter": 0.26, "slope_cm-1_per_GPa": 3.7, "kinetic_energy_and_motion": "S 79%, P 21%; stretches P–S symmetrically"}, {"frequency_cm-1": 556, "symmetry": "Bg", "allowed_in": "Raman", "gruneisen_parameter": 0.29, "slope_cm-1_per_GPa": 5.1, "kinetic_energy_and_motion": "P 75%, S 25%; stretches P–S"}, {"frequency_cm-1": 556, "symmetry": "Ag", "allowed_in": "Raman", "gruneisen_parameter": 0.3, "slope_cm-1_per_GPa": 5.3, "kinetic_energy_and_motion": "P 73%, S 27%; stretches P–S"}, {"frequency_cm-1": 573, "symmetry": "Ag", "allowed_in": "Raman", "gruneisen_parameter": 0.24, "slope_cm-1_per_GPa": 4.4, "kinetic_energy_and_motion": "P 67%, S 33%; stretches P–S antisymmetrically"}, {"frequency_cm-1": 576, "symmetry": "Bu", "allowed_in": "infrared", "gruneisen_parameter": 0.3, "slope_cm-1_per_GPa": 5.3, "kinetic_energy_and_motion": "P 62%, S 38%; stretches P–S antisymmetrically"}, {"frequency_cm-1": 581, "symmetry": "Bg", "allowed_in": "Raman", "gruneisen_parameter": 0.2, "slope_cm-1_per_GPa": 3.7, "kinetic_energy_and_motion": "P 66%, S 34%; stretches P–S antisymmetrically"}, {"frequency_cm-1": 583, "symmetry": "Au", "allowed_in": "infrared", "gruneisen_parameter": 0.25, "slope_cm-1_per_GPa": 4.5, "kinetic_energy_and_motion": "P 61%, S 38%; stretches P–S antisymmetrically"}, {"frequency_cm-1": 594, "symmetry": "Ag", "allowed_in": "Raman", "gruneisen_parameter": 0.19, "slope_cm-1_per_GPa": 3.6, "kinetic_energy_and_motion": "P 66%, S 34%; stretches P–S antisymmetrically"}, {"frequency_cm-1": 608, "symmetry": "Bu", "allowed_in": "infrared", "gruneisen_parameter": 0.25, "slope_cm-1_per_GPa": 4.8, "kinetic_energy_and_motion": "P 63%, S 37%; stretches P–S antisymmetrically"}, {"frequency_cm-1": 608, "symmetry": "Au", "allowed_in": "infrared", "gruneisen_parameter": 0.24, "slope_cm-1_per_GPa": 4.5, "kinetic_energy_and_motion": "P 62%, S 38%; stretches P–S antisymmetrically"}, {"frequency_cm-1": 612, "symmetry": "Bg", "allowed_in": "Raman", "gruneisen_parameter": 0.24, "slope_cm-1_per_GPa": 4.5, "kinetic_energy_and_motion": "P 66%, S 34%; stretches P–S antisymmetrically"}], "bulk_modulus_GPa": 32, "percent_change_of_axes_for_1_percent_of_volume": {"a": 0.43, "b": 0.35, "c": 0.26}}, "structure": {"cell": {"a": 6.717, "b": 7.632, "c": 11.436, "beta": 124.27}, "sites": [["Sr", "4e", 0.2092, 0.1132, 0.2493], ["P", "4e", 0.1285, 0.6071, 0.0655], ["S", "4e", 0.0894, 0.2025, 0.9415], ["S", "4e", 0.2794, 0.688, 0.9633], ["S", "4e", 0.3602, 0.5037, 0.2589]], "relaxed_in": "r²SCAN", "starting_structure": "a calculated one from the Materials Project"}, "ground_state": {"method": "r²SCAN", "program": "dft", "energy_above_hull_meV_per_atom": 0, "magnetic_order": "none"}, "notes_on_the_results": {"notes": ["A separate calculation of its harmonic spectrum, by frozen waves, found no imaginary mode at its own wavevectors."]}, "run_times": {"this_property": ["r²SCAN relaxation in a fixed cell, 9 runs (20 atoms, 90 k-points): from 16 s (3 steps) to 29 s (4 steps) on 16 vCPUs (AMD EPYC), summing to 3.4 min.", "r²SCAN DFPT Γ-point phonons with their ground state, 3 runs (20 atoms, 24 k-points): 34 to 37 s each on 16 vCPUs (AMD EPYC), summing to 1.8 min.", "Together these used 83 vCPU-minutes."]}}